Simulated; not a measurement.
{"formula": "HfV2O7", "space_group": "Pa-3", "property": "phonon spectrum", "method": {"name": "harmonic phonons by finite displacements in r²SCAN", "program": "The DFT code for the forces and phonopy 4.13 for the interpolation, with our own scripts for the force constants and sums", "known_error": "In our tests of r²SCAN on insulators without moments, the highest optical frequency at Γ, without any longitudinal shift, was typically 1.3% from the measured one (91 crystals) and the entropy at 298 K 1.2% (62), with nine in ten within about 6 and 4%, but one soft polar mode was 30% too low."}, "notes": ["The force constants are from frozen waves at 4 distinct wavevectors, on a superlattice that is at least 17 Å across.", "The LO–TO splitting is from Born charges and ε∞ found by perturbation theory with r²SCAN.", "The sums over the modes are given whether or not the crystal survives to each temperature, and leave out anharmonicity and thermal expansion.", "An instability between the calculated wavevectors could be missed, as could a weak one to a uniform strain.", "The Debye temperature is that of a Debye spectrum with the same mean frequency, and can lie far from the usual one, which rests on the sound waves.", "The dispersion's lines are in the reciprocal axes of the conventional cell, and run from Γ up to the wave that doubles the primitive cell. A point with * is interpolated, which is least sure for the lowest branches, and can make a real mode imaginary. At ζ = 0 the longitudinal modes have their shift for that direction. Only the lowest and the highest modes are listed, and … stands for the rest.", "The values leave out spin–orbit coupling.", "The remaining notes are on the crystal's structure and ground state.", "In our tests on thirteen oxides of pentavalent V, the gap in r²SCAN was from 13% narrower than the measured one to 30% wider, and more often wider."], "caution": "Some of these results are doubtful; see the notes after them.", "values": {"has_imaginary_modes": null, "highest_frequency_cm-1": 1056, "optical_frequencies_at_gamma_cm-1": [47, 47, 50, 50, 50, 54, 72, 72, 72, 90, 92, 92, 92, 103, 103, 107, 107, 107, 115, 115, 115, 145, 145, 145, 169, 169, 169, 172, 172, 172, 190, 201, 203, 203, 209, 209, 209, 210, 210, 210, 214, 214, 232, 232, 232, 236, 247, 247, 247, 264, 264, 269, 269, 269, 276, 276, 276, 304, 304, 304, 308, 308, 308, 309, 309, 354, 354, 354, 360, 360, 360, 361, 362, 362, 368, 368, 377, 377, 377, 387, 387, 387, 400, 400, 400, 502, 509, 509, 509, 738, 740, 740, 740, 808, 808, 808, 814, 814, 818, 818, 819, 819, 819, 831, 831, 831, 989, 989, 989, 993, 999, 999, 999, 1027, 1055, 1055, 1055], "frequencies_at_zone_boundary_cm-1": {"R": [11, 11, 11, 11, 59, 59, 59, 59, 63, 63, 63, 63, 90, 90, 90, 90, 108, 108, 108, 108, 122, 122, 122, 122, 177, 177, 177, 177, 188, 188, 188, 188, 200, 200, 200, 200, 206, 206, 206, 206, 213, 213, 213, 213, 231, 231, 231, 231, 234, 234, 234, 234, 249, 249, 249, 249, 258, 258, 258, 258, 303, 303, 303, 303, 325, 325, 325, 325, 362, 362, 362, 362, 364, 364, 364, 364, 365, 365, 365, 365, 380, 380, 380, 380, 410, 410, 410, 410, 509, 509, 509, 509, 759, 759, 759, 759, 814, 814, 814, 814, 818, 818, 818, 818, 826, 826, 826, 826, 983, 983, 983, 983, 1004, 1004, 1004, 1004, 1055, 1055, 1055, 1055], "M": [25, 25, 25, 25, 53, 53, 53, 53, 68, 68, 68, 68, 97, 97, 97, 97, 107, 107, 107, 107, 134, 134, 134, 134, 153, 153, 153, 153, 175, 175, 175, 175, 197, 197, 197, 197, 213, 213, 213, 213, 220, 220, 220, 220, 228, 228, 228, 228, 242, 242, 242, 242, 248, 248, 248, 248, 262, 262, 262, 262, 307, 307, 307, 307, 320, 320, 320, 320, 350, 350, 350, 350, 372, 372, 372, 372, 376, 376, 376, 376, 378, 378, 378, 378, 402, 402, 402, 402, 507, 507, 507, 507, 754, 754, 754, 754, 814, 814, 814, 814, 818, 818, 818, 818, 826, 826, 826, 826, 985, 985, 985, 985, 1004, 1004, 1004, 1004, 1053, 1053, 1053, 1053], "X": [34, 34, 41, 41, 55, 55, 60, 60, 67, 67, 78, 78, 83, 83, 93, 93, 95, 95, 114, 114, 124, 124, 126, 126, 142, 142, 151, 151, 171, 171, 179, 179, 196, 196, 206, 206, 208, 208, 211, 211, 213, 213, 222, 222, 222, 222, 235, 235, 239, 239, 244, 244, 252, 252, 254, 254, 268, 268, 268, 268, 307, 307, 312, 312, 313, 313, 314, 314, 359, 359, 360, 360, 367, 367, 369, 369, 371, 371, 375, 375, 376, 376, 379, 379, 395, 395, 402, 402, 505, 505, 508, 508, 748, 748, 748, 748, 811, 811, 811, 811, 818, 818, 821, 821, 825, 825, 827, 827, 986, 986, 989, 989, 998, 998, 1009, 1009, 1048, 1048, 1056, 1056]}, "dispersion_cm-1": {"(ζ, 0, 0)": {"ζ = 0": [0, 0, 0, 47, 47, 49, 49, 50, 54, 72, 72, 73, 90, 92, 92, 95, 103, 103, 107, 107, 107, 115, 115, 117, 145, 145, 145, "…", 993, 999, 999, 1027, 1031, 1055, 1055, 1055], "ζ = 1/4*": [19, 24, 43, 47, 48, 54, 54, 56, 58, 70, 71, 72, 80, 90, 92, 93, "…", 1018, 1040, 1053, 1055, 1055], "ζ = 1/2": [34, 34, 41, 41, 55, 55, 60, 60, 67, 67, 78, 78, 83, 83, 93, 93, 95, 95, 114, 114, 124, 124, 126, 126, 142, 142, 151, 151, 171, 171, "…", 989, 989, 998, 998, 1009, 1009, 1048, 1048, 1056, 1056]}, "(ζ, ζ, 0)": {"ζ = 0": [0, 0, 0, 47, 47, 49, 49, 50, 54, 72, 72, 73, 90, 92, 92, 95, 103, 103, 107, 107, 107, 115, 115, 117, 145, 145, 145, "…", 993, 999, 999, 1027, 1031, 1055, 1055, 1055], "ζ = 1/4*": [17, 22, 33, 40, 44, 51, 54, 56, 69, 70, 76, 81, 83, 91, 93, "…", 1013, 1043, 1054, 1054, 1056], "ζ = 1/2": [25, 25, 25, 25, 53, 53, 53, 53, 68, 68, 68, 68, 97, 97, 97, 97, 107, 107, 107, 107, 134, 134, 134, 134, 153, 153, 153, 153, 175, 175, 175, 175, 197, 197, 197, 197, 213, 213, 213, 213, 220, 220, 220, 220, 228, 228, 228, 228, 242, 242, 242, 242, 248, 248, 248, 248, 262, 262, 262, 262, "…", 818, 818, 818, 818, 826, 826, 826, 826, 985, 985, 985, 985, 1003, 1003, 1003, 1003, 1053, 1053, 1053, 1053]}, "(ζ, ζ, ζ)": {"ζ = 0": [0, 0, 0, 47, 47, 49, 49, 50, 54, 72, 72, 73, 90, 92, 92, 95, 103, 103, 107, 107, 107, 115, 115, 117, 145, 145, 145, "…", 993, 999, 999, 1027, 1031, 1055, 1055, 1055], "ζ = 1/4*": [26, 26, 31, 41, 43, 43, 51, 51, 52, 64, 82, 82, 92, 92, 95, 99, 101, 101, 112, 118, 118, 132, 132, "…", 1002, 1002, 1011, 1046, 1054, 1054, 1055], "ζ = 1/2": [11, 11, 11, 11, 59, 59, 59, 59, 63, 63, 63, 63, 90, 90, 90, 90, 108, 108, 108, 108, 122, 122, 122, 122, 177, 177, 177, 177, 188, 188, 188, 188, 200, 200, 200, 200, 206, 206, 206, 206, 213, 213, 213, 213, 231, 231, 231, 231, 234, 234, 234, 234, 249, 249, 249, 249, 258, 258, 258, 258, "…", 818, 818, 818, 818, 826, 826, 826, 826, 983, 983, 983, 983, 1004, 1004, 1004, 1004, 1055, 1055, 1055, 1055]}}, "density_of_states": {"bin_width_cm-1": 100, "percent_of_modes": [14, 15, 21, 21, 2, 3, 0, 3, 10, 4, 6]}, "mean_frequency_cm-1": 389, "mean_frequency_by_element_cm-1": {"Hf": 145, "V": 437, "O": 411}, "debye_temperature_of_the_mean_frequency_K": 747, "widest_gap_cm-1": 229, "branch_groups": [{"branches": 60, "range_cm-1": [0, 276], "kinetic_energy_percent": {"O": 67, "Hf": 19, "V": 14}}, {"branches": 8, "range_cm-1": [303, 325], "kinetic_energy_percent": {"O": 95}}, {"branches": 20, "range_cm-1": [348, 410], "kinetic_energy_percent": {"O": 69, "V": 29}}, {"branches": 4, "range_cm-1": [502, 509], "kinetic_energy_percent": {"V": 77, "O": 22}}, {"branches": 4, "range_cm-1": [738, 759], "kinetic_energy_percent": {"O": 76, "V": 24}}, {"branches": 12, "range_cm-1": [808, 831], "kinetic_energy_percent": {"O": 67, "V": 33}}, {"branches": 12, "range_cm-1": [983, 1056], "kinetic_energy_percent": {"O": 90}}], "zero_point_energy_meV_per_atom": 72.4, "vibrational_free_energy_meV_per_atom": {"50 K": 72, "100 K": 69, "200 K": 58, "298 K": 38, "600 K": -55, "1000 K": -233}, "vibrational_entropy_J_per_K_mol_atoms": {"50 K": 2.7, "100 K": 7.0, "200 K": 15.4, "298 K": 22.1, "600 K": 36.6, "1000 K": 48.5}, "isochoric_heat_capacity_J_per_K_mol_atoms": {"50 K": 4.0, "100 K": 9.0, "200 K": 15.2, "298 K": 18.4, "600 K": 22.5, "1000 K": 24.0}, "isochoric_specific_heat_at_298_K_J_per_g_K": 0.468, "mean_on_site_force_constant_N_per_m": {"Hf": 328, "V": 803, "O": 251}, "rms_displacement_along_one_axis_at_298_K_Å": null, "rms_displacement_along_one_axis_at_0_K_Å": null}, "structure": {"cell": {"a": 8.874}, "sites": [["Hf", "4a", 0, 0, 0], ["V", "8c", 0.3854, 0.3854, 0.3854], ["O", "4b", 0.5, 0.5, 0.5], ["O", "24d", 0.0634, 0.7039, 0.4078]], "relaxed_in": "r²SCAN", "starting_structure": "a calculated one from the Materials Project"}, "ground_state": {"method": "r²SCAN", "program": "dft", "energy_above_hull_meV_per_atom": 0, "magnetic_order": "none"}, "notes_on_the_results": {"notes": ["The mode of 11 cm⁻¹ at R is within the calculation's noise of zero, and so might be imaginary.", "The optical frequencies at Γ are without the shift of the longitudinal modes, which takes none above the highest.", "The zone's boundary is listed only where a wave doubles the cell. The softest mode there has 79% of its kinetic energy on O and 21% on V. O moves furthest.", "A mode at Γ or on the zone's boundary is too soft, beside the calculation's noise, to be sure of its frequency or that it's real, so the displacements are unsettled and may be far off, and the sums at 50 to 200 K are less sure than the rest."]}, "run_times": {"this_property": ["r²SCAN single point (40 atoms, 32 k-points): 25 s on 4 vCPUs (AMD EPYC).", "r²SCAN single point, 47 runs: from 24 s (40 atoms, 32 k-points) to 2.1 min (80 atoms, 16 k-points) on 16 vCPUs, summing to 43 min.", "r²SCAN DFPT permittivity and Born charges with their ground state (40 atoms, 3×3×3 k-mesh, further k-points of its own for the field's response): 38 s on 16 vCPUs (AMD EPYC).", "phonopy, phonon spectrum and thermal properties from given force constants (40 atoms): 4 s on 4 vCPUs (AMD EPYC).", "phonopy, phonon density of states from given force constants (40 atoms): 3 s on 4 vCPUs (AMD EPYC).", "phonopy, phonon dispersion from given force constants (40 atoms): 2 s on 4 vCPUs (AMD EPYC).", "Together these used 12 vCPU-hours."]}}